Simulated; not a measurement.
{"formula": "Cs5Rb3F8", "space_group": "R-3m", "property": "spin–orbit splittings at the band edges", "method": {"name": "r²SCAN with spin–orbit coupling", "program": "dft", "known_error": "In our tests on 11 semiconductors with no atom heavier than tellurium, r²SCAN's split-off energies were typically 5% under the measured ones (in Carrier and Wei, arXiv:cond-mat/0403409), while its gaps are usually too narrow, and its spin splittings have had only one test against measurement (Sakano et al., arXiv:1205.3005)."}, "notes": ["The bands, and so the gap, were made self-consistent with spin–orbit coupling, with no atom moved.", "The crystal has an inversion, which with time reversal keeps every level twofold, so no band's spins are split.", "The remaining notes are on the crystal's structure and ground state.", "The gap of a halide in r²SCAN is typically 25 to 35% too narrow, by our tests."], "values": {"r²SCAN_gap_without_the_coupling_eV": 6.12, "r²SCAN_gap_with_the_coupling_eV": 6.06, "valence_top_at": "Γ", "conduction_bottom_at": "Γ", "valence_spin_splitting_meV": 0, "valence_spin_splitting_coefficient_α_eV_Å": 0, "conduction_spin_splitting_meV": 0, "conduction_spin_splitting_coefficient_α_eV_Å": 0}, "structure": {"cell": {"a": 8.305, "c": 20.379}, "sites": [["Cs", "3a", 0, 0, 0], ["Cs", "3b", 0, 0, 0.5], ["Cs", "9d", 0.5, 0, 0.5], ["Rb", "9e", 0.5, 0, 0], ["F", "6c", 0, 0, 0.2552], ["F", "18h", 0.1628, 0.8372, 0.5872]], "relaxed_in": "r²SCAN", "starting_structure": "a calculated one from the Alexandria database"}, "ground_state": {"method": "r²SCAN", "program": "dft", "energy_above_hull_meV_per_atom": 8, "magnetic_order": "none"}, "notes_on_the_results": {"notes": ["Without the coupling, the valence edge at Γ has three levels within 1.4 meV. With it, the second pair of levels there lies under 1 meV lower than the first, and the third 146 meV lower. The closest fit to one threefold level has a split-off energy of 146 meV. That doesn't count as a value, since without the coupling another level lies only 227 meV beyond them, and may be among those pairs.", "Without the coupling, the conduction edge isn't a threefold level that lies clear of the other bands, so it gets no split-off energy."]}, "run_times": {"this_property": ["r²SCAN+SOC single point with band energies (16 atoms, 3×3×3 k-mesh, with a search for the band edges over many further k-points): 12 s on 16 vCPUs (Intel Xeon)."]}}